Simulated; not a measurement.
{"formula": "Bi5Ga3Cl12", "space_group": "R-3c", "property": "orbital make-up of the electronic states", "method": {"name": "r²SCAN+rVV10, with Löwdin's projections of the states", "program": "our DFT code", "known_error": "In our tests on 61 crystals, our DFT code and VASP agreed within 0.05 eV on a centre and 1 point on a share nine times in ten, but another choice of orbitals often changes a share by 10 to 60% of itself, and typically moves a centre by 0.1 eV, or by 0.3 for an early metal's d and 0.7 for a metal's p."}, "notes": ["Our DFT code projects the states on free atoms' orbitals, made orthogonal by Löwdin's method, and our own script averages over energy, so counts and shares are approximate.", "A shell's centre is the mean energy of the middle 80% of its filled states, over all its element's atoms, and its marks are the means around their 10% and 90% points. Its count includes its share of the bonds, so a formally empty shell has one too.", "Energies are from the valence-band top, and states are counted down to −17 eV. A shell may have gaps between its marks, so its centre is a mean and needn't be a level. Weight in a distant band can pull a mark far out, and the centre too.", "The shares of the highest filled and the lowest empty state are means over any states that are degenerate with them. Those within 0.3 eV can differ, since a flatter band nearby can outweigh that state.", "The rest of the states lies in shells that aren't named, such as most elements' outer s, or in no orbital, as between the atoms.", "These states are calculated without spin–orbit coupling, which would split Bi 6p.", "The remaining notes are on the crystal's structure and ground state.", "A measured crystal that otherwise matches it is reported with a distortion to a lower symmetry, which the calculated one lacks.", "Without spin–orbit coupling, the gap in r²SCAN+rVV10 of a compound of Pb, Bi or Po can be far wider than the real one, as it is in PbTe and Bi₂Te₃.", "With spin–orbit coupling a gap in r²SCAN+rVV10 is usually too narrow, so it needn't be nearer the real one than the gap without."], "caution": "The crystal's structure or ground state is in some doubt; see the notes after the results.", "values": {"filled_shells": {"Bi 6s": {"electrons_per_atom": 1.9, "centre_eV": -9.46, "lower_mark_eV": -12.2, "upper_mark_eV": -5.3}, "Bi 6p": {"electrons_per_atom": 2.6, "centre_eV": -1.36, "lower_mark_eV": null, "upper_mark_eV": -0.1}, "Ga 4s": {"electrons_per_atom": 0.9, "centre_eV": -8.74, "lower_mark_eV": -15.5, "upper_mark_eV": -6.0}, "Ga 4p": {"electrons_per_atom": 1.5, "centre_eV": null, "lower_mark_eV": null, "upper_mark_eV": -3.0}, "Cl 3p": {"electrons_per_atom": 5.4, "centre_eV": -2.43, "lower_mark_eV": -4.5, "upper_mark_eV": -1.3}}, "shares_within_0.3_eV_of_the_valence_band_top_percent": {"Bi 6p": 68, "Cl 3p": 25, "Bi 6s": 3, "the rest": 3}, "shares_within_0.3_eV_of_the_conduction_band_bottom_percent": {"Bi 6p": 88, "Cl 3p": 8, "Bi 6s": 1, "the rest": 3}, "shares_of_the_highest_filled_state_percent": {"Bi 6p": 67, "Cl 3p": 27, "Bi 6s": 3, "Ga 4p": 1, "the rest": 3}, "shares_of_the_lowest_empty_state_percent": {"Bi 6p": 90, "Cl 3p": 6, "Bi 6s": 1, "the rest": 3}}, "structure": {"cell": {"a": 11.753, "c": 29.934}, "sites": [["Bi", "12c", 0, 0, 0.1714], ["Bi", "18e", 0.1606, 0, 0.25], ["Ga", "18e", 0.5256, 0, 0.25], ["Cl", "36f", 0.0046, 0.4226, 0.1902], ["Cl", "36f", 0.0558, 0.2169, 0.4095]], "relaxed_in": "r²SCAN+rVV10", "starting_structure": "a calculated one from the Materials Project"}, "ground_state": {"method": "r²SCAN+rVV10", "program": "our DFT code", "energy_above_hull_meV_per_atom": 0, "magnetic_order": "none"}, "notes_on_the_results": {"notes": ["Part of Ga 4p lies far down, among the s bands, which pull its lower mark down to −15.5 eV, and can pull its centre too, which comes out at −8.03 eV, so neither is given as a value.", "Part of Bi 6p lies far down, among the s bands, which pull its lower mark down to −6.6 eV, so that isn't given as a value.", "The remaining notes are on the crystal's structure and ground state.", "The ground state's band edges weren't searched for again with spin–orbit coupling, so its gap with that may be too wide."]}, "run_times": {"this_property": ["Our DFT code, r²SCAN+rVV10 single point with density of states (40 atoms, 3×3×3 k-mesh, 6×6×6 k-mesh for the density of states): 4.2 min on 16 vCPUs (Intel Xeon)."]}}